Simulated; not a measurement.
{"property": "formation energy and charge levels of a defect in a 2D semiconductor or insulator", "host": "monolayer SnS₂ (1T)", "formula": "SnS2", "defect": "an adatom of N", "symbol": "N_ad", "series": ["Adatoms on monolayer SnS₂, with what is put in changing", "Monolayers with N as an adatom, with the host changing"], "method": "Plane-wave PAW DFT in our DFT code, on a free-standing monolayer that repeats only in its plane, with no symmetry and no vibrations. r²SCAN+rVV10 made 91 rough relaxations in a cell of 36 sites at one k-point, from different sites, remade bonds, random moves and net spins, and from the lowest neutral shapes among 120 relaxations in the learned potential PET-MAD and in another. r²SCAN+rVV10 relaxed the lowest few at each charge in the main cell of 108 sites at Γ, and HSE06, which has no dispersion here, relaxed the lowest few of those, and each charge's shape at the next. r²SCAN+rVV10 also tried HSE06's lowest. rev-vdW-DF2 relaxed only r²SCAN+rVV10's lowest, or failing that HSE06's. Each of these three functionals has its own lattice, which is held. Forces were brought under 0.025 eV/Å. The charges from −2 to +2 were tried. The screened hybrid is a single point on HSE06's structure. It is r²SCAN with a share of exact exchange that follows the sheet's calculated screening, from 13% at short range to 100% at long range. Spin–orbit coupling is only in the values that name it, which are single points with any moment along the normal. Each listed charge's lowest state in the main cell was tested by our DFT code's search for lower electronic states. A charged cell is corrected to a lone defect by our own form of the dielectric-slab correction (after Komsa and others, Phys. Rev. X 4, 031044), with r²SCAN+rVV10's static polarisabilities and the far atoms' potentials.", "lab_check_and_known_error": "This kind missed its lab check for levels, sites and ionisation energies, and passed it for the type of doping. The levels were measured by tunnelling in Mo and W dichalcogenides on substrates, while these sheets are free, and are themselves uncertain by 0.1 to 0.35 eV. With spin–orbit shifts added, HSE06's one-electron levels missed 21 measured depths by 0.30 eV on average (14% of the gap, against a mark of 10%), mostly by being shallower, and ordered 87% of clearly different pairs rightly. Its charge transition levels missed 12 by 0.29 eV (15%), the screened hybrid's by 0.27 (14%), and both ordered only 55% rightly. HSE06 had the measured type of doping in 24 of 26 cases, and the site, shape or spin in 10 of 14, some of them measured on thicker crystals, and two hosts' ionisation energies missed by 3% on average. Before doubtful measurements were set aside those were 25 of 29, 10 of 15 and, for three hosts, 6%. No formation energy was checked against a measurement. In r²SCAN+rVV10, and mostly in Mo and W dichalcogenides, a cell about twice as large moved formation energies and levels by 0.02 eV on average (under 1% of the mean energy or gap), though a shallow carrier's can move by 0.2. In that functional VASP repeated 49 formation energies to 0.02 eV on average (0.7% of their mean size), and 99 levels to under 0.01 eV (0.3% of the gap). In 59 cases from across this kind, a search with three times the starts found an HSE06 state that was over 0.1 eV lower (4% of a typical gap) at 10 of 195 charges, by up to 0.85 eV, though at none in a Mo or W dichalcogenide.", "definitions": "A defect counts as named while its guests stay near their sites and no other atom leaves its own by most of a bond. Other defects of the same atoms, such as swaps, weren't searched in full. Charge transition levels are thermodynamic, between the lowest shapes and spins found at each charge, and include the weakly screened energy of charging a sheet in vacuum. Of the band gaps, only the screened hybrid's and G₀W₀'s have that energy too, so a level just beyond another method's edge (a negative depth) can be inside a free sheet's gap. The screened hybrid's depths can be a few tenths of an eV too large, as its gap is mostly wider than G₀W₀'s and lacks spin–orbit coupling. A substrate or a dielectric would narrow the gap, and make donors and acceptors shallower. A carrier spreads over the cell if its mean weight on the outer half of the atoms is over 60% of that on all. A charge that is only such a carrier isn't counted, and a method that doesn't hold a charge has no value for its levels. A defect that is positive at mid-gap acts as a donor, and one that is negative as an acceptor, while a neutral one may still be a deep trap. There two charges are given where a level lies within 0.1 eV, and a neutral defect's spread carrier counts as given up. The screening length is 2π times the in-plane polarisability. One-electron levels are Kohn–Sham eigenvalues above that method's valence band, aligned by the far atoms with no charge correction. They're among the ten bands on either side of the last filled one, less those that spread over the cell. Without spin or spin–orbit coupling each holds two electrons. HSE06's solid reservoirs have r²SCAN+rVV10's cells, which are scaled to its own minimum unless they hold layers, chains or molecules. In a limit that is rich in one of the host's elements, the monolayer sets the other's, and no further compound is considered. A method in which the monolayer is unstable against its elements has no such limits. Heights count from the bent sheet, and nearest atoms are in Å from the defect's middle, with z along the normal. Moments are Hirshfeld's. A small v is a vacancy.", "notes": ["In HSE06 and r²SCAN+rVV10 neutral N_ad is metastable, since the same atoms are lower as another defect, which is described at the end. No barrier between them was calculated, and no other neutral value is of that form.", "N_ad(+1) has another spin within 0.05 eV in HSE06, so its spin is undecided.", "In r²SCAN+rVV10 the level to the charge -2 lies well inside the conduction band, and isn't listed.", "The charge +3 wasn't tried, and may be stable too.", "In HSE06 and the screened hybrid the charge +2 is stable over less than 0.15 eV, which is within the method's error."], "host_values": {"lattice_constants_Å": {"HSE06": [3.66], "r²SCAN+rVV10": [3.655], "rev-vdW-DF2": [3.683]}, "bonds_in_HSE06_Å": {"Sn–S": [2.56]}, "band_gap_eV": {"HSE06": 2.52, "screened hybrid": 3.58, "r²SCAN+rVV10": 1.95, "rev-vdW-DF2": 1.48, "r²SCAN+rVV10 with spin–orbit coupling": 1.96, "G₀W₀ from r²SCAN, on HSE06's structure": 3.38}, "valence_band_from_the_vacuum_eV": {"HSE06": -7.44, "screened hybrid": -8.03, "r²SCAN+rVV10": -7.11, "rev-vdW-DF2": -6.95, "r²SCAN+rVV10 with spin–orbit coupling": -7.11}, "static_screening_length_in_r²SCAN+rVV10_Å": 46.2, "carriers_trapped_by_the_perfect_sheet": {"about": "In the same cells and methods, the sheet with no defect was searched for a pair of holes or of electrons that traps itself, from joined atoms and broken bonds, and in HSE06 for a single carrier, from a few distortions. A positive depth means that they are lower trapped than in the band, and a negative one that the state is metastable. No barrier to trapping was calculated, and none of this was checked against a measurement.", "states": [{"carriers": "two holes", "structure_in_HSE06": "Of the host's atoms, these have drawn together: S–S from 3.66 to 2.11 Å. Of the host's atoms, these have drawn apart: S–Sn from 2.56 to 3.73 Å and S–Sn from 2.56 to 3.74 Å. The sheet bends by 0.2 Å across the cell.", "transition": "(+2/0)", "above_the_valence_band_eV": {"HSE06": 0.08, "screened hybrid": 0.51, "r²SCAN+rVV10": -0.37}}]}, "formation_energy_eV_per_formula_unit": {"HSE06": -1.36, "r²SCAN+rVV10": -1.38, "rev-vdW-DF2": -1.11}}, "formation_energy_when_neutral_eV": {"caution": "Some of these results are doubtful; see the notes after them.", "from N₂ gas": {"HSE06": 2.97, "r²SCAN+rVV10": 2.69, "rev-vdW-DF2": 2.49}, "notes_on_the_results": {"caution": ["At the charge 0 the same atoms were 0.5 eV lower as another defect, in HSE06, which isn't counted."]}}, "energy_released_as_the_free_neutral_atom_joins_the_sheet_eV": {"HSE06": 1.93, "r²SCAN+rVV10": 2.11, "rev-vdW-DF2": 2.67}, "charge_with_the_Fermi_level_at_mid_gap": {"HSE06": "0", "screened hybrid": "0", "r²SCAN+rVV10": "0", "rev-vdW-DF2": "0"}, "charges_stable_within_the_gap": {"HSE06": [2, 1, 0, -1], "screened hybrid": [2, 1, 0, -1]}, "charge_transition_levels": [{"transition": "(+2/+1)", "caution": "Some of these results are doubtful; see the notes after them.", "from_the_vacuum_eV": {"HSE06": -7.19, "screened hybrid": -7.34, "r²SCAN+rVV10": -7.37, "rev-vdW-DF2": -7.35, "r²SCAN+rVV10 with spin–orbit coupling": -7.37}, "above_the_valence_band_eV": {"HSE06": 0.25, "screened hybrid": 0.69, "r²SCAN+rVV10": -0.26, "rev-vdW-DF2": -0.4, "r²SCAN+rVV10 with spin–orbit coupling": -0.26}, "below_the_conduction_band_eV": {"HSE06": 2.27, "screened hybrid": 2.9, "r²SCAN+rVV10": 2.21, "rev-vdW-DF2": 1.89, "r²SCAN+rVV10 with spin–orbit coupling": 2.21}, "notes_on_the_results": {"caution": ["In HSE06 and the screened hybrid the perfect sheet's own level for trapped holes is deeper than this one or within 0.2 eV of it, so in this step the defect holds them little better, if at all. At the charge +2 the same atoms were 0.6 eV lower as another defect, in HSE06, which isn't counted. At the charge +1 the same atoms were 0.8 eV lower as another defect, in r²SCAN+rVV10's rough search, which isn't counted."]}}, {"transition": "(+1/0)", "caution": "Some of these results are doubtful; see the notes after them.", "from_the_vacuum_eV": {"HSE06": -6.47, "screened hybrid": -6.62, "r²SCAN+rVV10": -6.54, "rev-vdW-DF2": -6.44, "r²SCAN+rVV10 with spin–orbit coupling": -6.54}, "above_the_valence_band_eV": {"HSE06": 0.97, "screened hybrid": 1.4, "r²SCAN+rVV10": 0.57, "rev-vdW-DF2": 0.5, "r²SCAN+rVV10 with spin–orbit coupling": 0.57}, "below_the_conduction_band_eV": {"HSE06": 1.55, "screened hybrid": 2.18, "r²SCAN+rVV10": 1.38, "rev-vdW-DF2": 0.98, "r²SCAN+rVV10 with spin–orbit coupling": 1.38}, "notes_on_the_results": {"caution": ["At the charge +1 the same atoms were 0.8 eV lower as another defect, in r²SCAN+rVV10's rough search, which isn't counted. At the charge 0 the same atoms were 0.5 eV lower as another defect, in HSE06, which isn't counted."]}}, {"transition": "(0/-1)", "caution": "Some of these results are doubtful; see the notes after them.", "from_the_vacuum_eV": {"HSE06": -5.38, "screened hybrid": -5.41, "r²SCAN+rVV10": -5.45, "rev-vdW-DF2": -5.66, "r²SCAN+rVV10 with spin–orbit coupling": -5.45}, "above_the_valence_band_eV": {"HSE06": 2.07, "screened hybrid": 2.61, "r²SCAN+rVV10": 1.66, "rev-vdW-DF2": 1.29, "r²SCAN+rVV10 with spin–orbit coupling": 1.66}, "below_the_conduction_band_eV": {"HSE06": 0.46, "screened hybrid": 0.97, "r²SCAN+rVV10": 0.29, "rev-vdW-DF2": 0.2, "r²SCAN+rVV10 with spin–orbit coupling": 0.3}, "notes_on_the_results": {"caution": ["At the charge 0 the same atoms were 0.5 eV lower as another defect, in HSE06, which isn't counted. At the charge -1 the same atoms were 0.7 eV lower as another defect, in r²SCAN+rVV10's rough search, which isn't counted."]}}], "agreement_of_the_methods": "HSE06, r²SCAN+rVV10 and rev-vdW-DF2 agree on the sign of the formation energy from the elements, and span 0.48 eV, or 16% of the largest. HSE06, screened hybrid, r²SCAN+rVV10 and rev-vdW-DF2 agree on its charge at mid-gap. From the vacuum, the 4 functionals' (+2/+1) levels span 0.18 eV, or 7% of HSE06's gap. From the vacuum, the 4 functionals' (+1/0) levels span 0.18 eV, or 7% of HSE06's gap. From the vacuum, the 4 functionals' (0/-1) levels span 0.28 eV, or 11% of HSE06's gap.", "states": [{"charge": 2, "method": "HSE06", "net_spin_μB": 1, "structure": "One N lies 1.01 Å beyond the sheet's outer plane of atoms, bridging two atoms, with 2 S at 1.65 Å. Of the host's atoms, these have drawn apart: S–Sn from 2.56 to 3.51 Å (×2).", "largest_moments_μB": ["N 0.45", "S 0.13", "S 0.13", "S 0.06"], "Bader_charges_e": ["N -1.14"], "one_electron_levels_in_the_gap_eV": {"HSE06": ["0.45: up, filled, 68% on S, 23% on N, 9% on Sn", "2.08: down, empty, 55% on S, 26% on N, 20% on Sn"], "r²SCAN+rVV10 with spin–orbit coupling": ["0.43: filled", "1.42: empty", "1.81 (×2): empty"]}, "charge_correction_eV": 2.37, "nearest_atoms": ["N 0.00 0.00 2.53", "S 1.41 0.47 1.82", "S -1.41 0.47 1.82", "S 0.00 -2.75 1.56", "Sn 0.00 1.71 -0.06", "Sn -1.80 -1.67 0.13", "Sn 1.80 -1.67 0.13", "S 0.00 -0.54 -1.29", "S 0.00 3.80 1.39"]}, {"charge": 1, "method": "HSE06", "net_spin_μB": 0, "structure": "One N lies 0.46 Å beyond the sheet's outer plane of atoms, with 1 S at 1.51 Å and 1 Sn at 2.19 Å. Of the host's atoms, these have drawn apart: S–Sn from 2.56 to 3.34 Å and S–Sn from 2.56 to 3.68 Å. The sheet bends by 0.2 Å across the cell.", "Bader_charges_e": ["N -1.29"], "one_electron_levels_in_the_gap_eV": {"HSE06": ["0.33: filled, 67% on S, 23% on N, 10% on Sn", "2.00: empty, 57% on S, 35% on N, 8% on Sn"], "r²SCAN+rVV10 with spin–orbit coupling": ["0.36 (×2): filled", "1.26 (×2): empty"]}, "charge_correction_eV": 0.61, "nearest_atoms": ["N 0.00 0.00 1.98", "S 0.80 -1.27 2.13", "Sn -1.21 0.62 0.26", "S -1.13 2.80 1.54", "S -3.02 -0.50 1.66", "Sn 0.76 -2.78 0.01", "S -1.07 -1.51 -1.15", "Sn 2.78 0.66 -0.30", "S 0.68 1.52 -1.30", "S 2.61 2.58 1.38", "S -1.07 -3.76 1.59"], "next_states_found": [{"higher_by_eV": {"HSE06": 0.04}, "net_spin_μB": 2, "structure": "One N lies 0.37 Å beyond the sheet's outer plane of atoms, with 1 S at 1.53 Å and 1 Sn at 2.17 Å. Of the host's atoms, these have drawn apart: S–Sn from 2.56 to 3.41 Å. The sheet bends by 0.2 Å across the cell."}, {"higher_by_eV": {"HSE06": 0.35}, "net_spin_μB": 0, "structure": "One N lies 1.10 Å beyond the sheet's outer plane of atoms, bridging two atoms, with 2 S at 1.65 Å. Of the host's atoms, these have drawn apart: S–Sn from 2.56 to 3.48 Å (×2). The sheet bends by 0.2 Å across the cell."}]}, {"charge": 0, "method": "HSE06", "net_spin_μB": 1, "structure": "One N lies 0.41 Å beyond the sheet's outer plane of atoms, with 1 S at 1.57 Å and 1 Sn at 2.10 Å. Of the host's atoms, these have drawn apart: S–Sn from 2.56 to 3.22 Å. The sheet bends by 0.2 Å across the cell.", "largest_moments_μB": ["N 0.54", "S 0.18", "Sn 0.06", "S 0.05"], "Bader_charges_e": ["N -1.23"], "one_electron_levels_in_the_gap_eV": {"HSE06": ["0.47: up, filled, 65% on S, 26% on N, 9% on Sn", "0.56: up, filled, 64% on S, 24% on N, 11% on Sn", "0.71: down, filled, 61% on S, 27% on N, 12% on Sn", "2.27: down, empty, 54% on S, 27% on Sn, 19% on N"], "r²SCAN+rVV10 with spin–orbit coupling": ["0.49: filled", "0.54: filled", "0.69: filled", "1.57: empty"]}, "nearest_atoms": ["N 0.00 0.00 2.04", "S 1.22 -0.98 1.91", "Sn -1.21 0.49 0.40", "S -1.16 2.73 1.65", "S -3.10 -0.64 1.69", "Sn 2.74 0.43 0.01", "Sn 0.82 -2.80 0.11", "S 0.72 1.38 -1.14", "S 2.65 2.49 1.55", "S -1.04 -1.60 -1.11"]}, {"charge": -1, "method": "HSE06", "net_spin_μB": 0, "structure": "One N lies 0.41 Å beyond the sheet's outer plane of atoms, with 1 S at 1.56 Å and 1 Sn at 2.05 Å. Of the host's atoms, these have drawn apart: S–Sn from 2.56 to 3.12 Å. The sheet bends by 0.2 Å across the cell.", "Bader_charges_e": ["N -1.42"], "one_electron_levels_in_the_gap_eV": {"HSE06": ["0.91: filled, 59% on S, 27% on N, 13% on Sn", "1.23: filled, 51% on S, 33% on N, 17% on Sn"], "r²SCAN+rVV10 with spin–orbit coupling": ["0.84 (×2): filled", "1.15 (×2): filled"]}, "charge_correction_eV": 0.61, "nearest_atoms": ["N 0.00 0.00 2.07", "S 1.33 -0.77 1.82", "Sn -1.09 0.63 0.45", "S -1.08 2.89 1.70", "S -3.04 -0.51 1.70", "Sn 0.95 -2.65 0.11", "Sn 2.77 0.50 0.11", "S 0.79 1.56 -1.11", "S -0.95 -1.47 -1.11", "S 2.73 2.68 1.63", "S -0.96 -3.71 1.63"]}], "lowest_neutral_shapes_of_the_search": [{"method": "r²SCAN+rVV10, roughly, in the small cell", "above_the_lowest_eV": 0.0, "net_spin_μB": 1, "structure": "One N lies 0.43 Å beyond the sheet's outer plane of atoms, with 1 S at 1.58 Å and 1 Sn at 2.11 Å. Of the host's atoms, these have drawn apart: S–Sn from 2.57 to 3.22 Å."}, {"method": "r²SCAN+rVV10, roughly, in the small cell", "above_the_lowest_eV": 0.83, "net_spin_μB": 1, "structure": "One N lies 1.54 Å beyond the sheet's outer plane of atoms, in line with a site of S along the normal, with 1 S at 1.53 Å."}, {"method": "r²SCAN+rVV10, roughly, in the small cell", "above_the_lowest_eV": 1.02, "net_spin_μB": 1, "structure": "One N lies 1.40 Å from the sheet's middle plane, bridging two atoms, with 2 S at 1.71 Å and 1 Sn at 2.10 Å. Of the host's atoms, these have drawn apart: S–Sn from 2.57 to 3.13 Å, S–Sn from 2.57 to 3.22 Å and S–Sn from 2.57 to 3.25 Å."}, {"method": "r²SCAN+rVV10, roughly, in the small cell", "above_the_lowest_eV": 1.28, "net_spin_μB": 1, "structure": "One N lies 1.05 Å beyond the sheet's outer plane of atoms, bridging two atoms, with 2 S at 1.66 and 1.69 Å. Of the host's atoms, these have drawn apart: S–Sn from 2.57 to 3.39 Å."}], "the_same_neutral_atoms_as_another_defect": {"lower_by_eV": {"HSE06": 0.51, "r²SCAN+rVV10": 0.57}, "method": "HSE06", "net_spin_μB": 1, "structure": "One S lies 1.13 Å outwards and 0.09 Å sideways from a site of S, with 1 N at 1.63 Å. From it, that site's other neighbours are 3 Sn at 3.35 (×2) and 3.39 Å. One N lies 0.49 Å inwards and 0.09 Å sideways from a site of S, with 1 S at 1.63 Å and 3 Sn at 2.25 (×2) and 2.45 Å."}, "run_times": ["r²SCAN+rVV10 single point in our DFT code (36 atoms): 12 s on 4 vCPUs (AMD EPYC).", "r²SCAN+rVV10 rough relaxations of the search, up to eight in turn, in our DFT code, 16 runs (37 atoms): 58 to 1,023 s each on 4 vCPUs (AMD EPYC, Intel Xeon).", "relaxations with a learned potential, and not DFT (37 atoms): 11 s on one shared H100.", "relaxations with the learned potential PET-MAD, and not DFT (37 atoms): 100 s on 16 vCPUs (AMD EPYC).", "r²SCAN+rVV10 single point in our DFT code, 6 runs (108 to 109 atoms): 35 to 187 s each on 16 vCPUs (AMD EPYC, Intel Xeon).", "r²SCAN+rVV10 relaxation in our DFT code, 10 runs (109 atoms): 96 to 729 s each on 16 vCPUs (AMD EPYC, Intel Xeon).", "HSE06 single point in our DFT code (108 atoms): 15 s on one H200.", "HSE06 relaxation in our DFT code, 11 runs (109 atoms): 12 to 45 s each on one H200.", "r²SCAN+rVV10 search for a lower electronic state in our DFT code, 5 runs (109 atoms): 91 to 920 s each on 16 vCPUs (AMD EPYC, Intel Xeon).", "HSE06 search for a lower electronic state in our DFT code, 5 runs (109 atoms): 32 to 124 s each on one H200.", "screened hybrid single point in our DFT code (108 atoms): 28 s on one H200.", "screened hybrid single point with a search for a lower electronic state in our DFT code, 4 runs (109 atoms): 44 to 104 s each on one H200.", "rev-vdW-DF2 single point in our DFT code (108 atoms): 37 s on 16 vCPUs (AMD EPYC).", "rev-vdW-DF2 relaxation with a search for a lower electronic state in our DFT code, 4 runs (109 atoms): 161 to 354 s each on 16 vCPUs (AMD EPYC, Intel Xeon).", "r²SCAN+rVV10 spin–orbit single point in our DFT code (108 atoms): 14 s on one H200.", "r²SCAN+rVV10 spin–orbit single point with a search for a lower electronic state in our DFT code, 4 runs (109 atoms): 11 to 33 s each on one H200.", "HSE06 search for a lower electronic state in our DFT code (109 atoms): 3,161 s on 16 vCPUs (Intel Xeon)."]}